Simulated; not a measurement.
{"formula": "C13H5Cl4N2S", "space_group": "P-1", "property": "band gap and magnetic moments under pressure", "method": {"name": "r²SCAN+rVV10, from cells of slightly less and more volume with the shape and atoms relaxed, at 0 K", "program": "dft", "known_error": "In our tests of r²SCAN on nine mostly stiff crystals without moments, the gap's dE/d ln V was on average 1.0 eV from the measured one and its dE/dP 7 meV per GPa, though a soft crystal's error per GPa can be many times that, and those tests say nothing of a magnet's slopes."}, "notes": ["Its molecules, chains or layers are only weakly bound to one another, so the modulus, and any slope per GPa, is rough.", "The remaining notes are on the crystal's structure and ground state.", "r²SCAN+rVV10 can choose the wrong magnetic order, or give one to a crystal that really has none."], "caution": "Some of these results are doubtful; see the notes after them.", "structure": {"cell": {"a": 6.627, "b": 8.251, "c": 13.26, "alpha": 71.57, "beta": 84.74, "gamma": 69.64}, "sites": [["C", "2i", 0.1601, 0.3616, 0.166], ["C", "2i", 0.1749, 0.0921, 0.666], ["C", "2i", 0.1801, 0.2663, 0.2737], ["C", "2i", 0.1887, 0.012, 0.7758], ["C", "2i", 0.2142, 0.2697, 0.0905], ["C", "2i", 0.2367, 0.9844, 0.5962], ["C", "2i", 0.2551, 0.0766, 0.3068], ["C", "2i", 0.2641, 0.822, 0.8206], ["C", "2i", 0.2776, 0.9732, 0.4212], ["C", "2i", 0.2885, 0.0807, 0.1229], ["C", "2i", 0.3113, 0.7936, 0.6435], ["C", "2i", 0.3089, 0.9849, 0.2303], ["C", "2i", 0.3242, 0.7146, 0.7532], ["H", "2i", 0.1028, 0.5085, 0.1414], ["H", "2i", 0.1387, 0.3369, 0.3331], ["H", "2i", 0.1998, 0.3456, 0.0065], ["H", "2i", 0.3297, 0.0081, 0.0644], ["H", "2i", 0.366, 0.8379, 0.2568], ["N", "2i", 0.2208, 0.0687, 0.4898], ["N", "2i", 0.3537, 0.793, 0.4421], ["S", "2i", 0.3889, 0.6559, 0.5619], ["Cl", "2i", 0.083, 0.3231, 0.6128], ["Cl", "2i", 0.1121, 0.1438, 0.8588], ["Cl", "2i", 0.2841, 0.7241, 0.9551], ["Cl", "2i", 0.4156, 0.4814, 0.8029]], "relaxed_in": "r²SCAN+rVV10", "starting_structure": "a measured one from the Crystallography Open Database"}, "values": {"gap_slope_with_pressure_meV_per_GPa": -68.2, "gap_slope_with_log_volume_eV": 0.82, "least_direct_gap_slope_with_log_volume_eV": 1.29, "log_moment_slope_with_log_volume": 0.26, "hydrostatic_bulk_modulus_GPa": 12.1}, "ground_state": {"method": "r²SCAN+rVV10", "program": "dft", "energy_above_hull_meV_per_atom": 308, "band_gap_eV": 0.56, "magnetic_order": "ferromagnetic", "kind_of_order_is_decided_in_this_method": false}, "notes_on_the_results": {"notes": ["With 2% less and more volume (steps of 0.02 in ln V), and the shape and atoms relaxed, in the same magnetic order, the pressure changes by +0.26 and −0.22 GPa, which is a bulk modulus of 12.1 GPa. Each 1% of volume changes a by 0.50%, b by 0.33% and c by 0.17%, and the angles too.", "The r²SCAN+rVV10 gap changes by −17 meV when squeezed and by +16 meV when stretched, so dE/d ln V is 0.82 eV and dE/dP is −68.2 meV per GPa.", "The least direct gap changes by −26 meV when squeezed and by +26 meV when stretched, so its dE/d ln V is 1.29 eV and its dE/dP is −106.6 meV per GPa.", "The integral of the spin density's size, which is 0.05 μB per atom, changes by −0.54% when squeezed and by +0.51% when stretched, so d ln m/d ln V is 0.26. The net moment doesn't change.", "A slope of under 1 eV in the volume is within the method's error, so even its sign is unsure.", "The remaining notes are on the crystal's structure and ground state.", "The magnetic order is undecided, since a rougher run with opposed spins, which are slight within the atomic spheres, ended near or below parallel spins and wasn't followed up.", "Where a spin is spread over several atoms, as here, the gap in r²SCAN+rVV10 was typically about half of HSE06's in our tests."]}, "run_times": {"this_property": ["r²SCAN+rVV10 relaxation in a fixed cell, 11 runs (50 atoms, 90 k-points, spin-polarised): from 33 s (1 step) to 3.2 min (4 steps) on 16 vCPUs, summing to 20 min.", "r²SCAN+rVV10 single point with band energies, 3 runs (50 atoms, 90 k-points, bands at 63 k-points, spin-polarised): 42 s to 2.0 min each on 16 vCPUs, summing to 4.7 min.", "Together these used 6.5 vCPU-hours."]}}